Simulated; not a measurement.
{"series": "a proton's hop in amorphous Al₂O₃, towards the channel's middle, in a stack of amorphous Al₂O₃ on ZnO(11-20), by its depth at interface 1, ZnO(11-20) under amorphous Al₂O₃", "what_changes": "its depth, and with it the local bonds and strain, which differ from site to site", "about": "These values are gathered from the members' own records, and the series may have further members that aren't given here. A pair of members is compared in the methods that have both. The methods disagree on it if two put it in opposite orders, each by more than any stated margin, and it's otherwise too close to tell if one is within that margin. Signs are counted likewise. A percentage is null where the mean size is within the margin. Agreement between methods doesn't show that they're right.", "quantities": [{"quantity": "the barrier from the start, in eV", "methods_and_checks": ["Plane-wave PAW DFT, with waves that fade out about a cutoff of 510 eV and end at 561, the one k-point (¼, ¼, ¼) and 0.01 eV of Gaussian smearing. A learned potential proposed each route, and r²SCAN and HSE06 each relaxed its ends and its elastic band, unless a member's note says otherwise. The other hybrids are single points on HSE06's path, and the other functionals on r²SCAN's. Each member has its own lowest route, so the partner atoms can differ, as well as what the series changes. A route has a start and an end. Each is this route's own local minimum, with the reactants or the products side by side, and their lowest form can lie well under it. Against 10 measured activation energies of H₂'s reaction with dangling bonds and of the H's loss, with zero-point terms, HSE06 was 0.35 eV off on average (16% of their size). That missed our marks, but beat predicting no change between like cases. The others' mean misses were: HISS 0.36 eV (17%), r²SCAN 0.39 eV (18%). At the Si and Ge of a channel, its barriers counted from H₂ in the gas were on average 0.33 eV too low (21%), and its energies to free an H atom 0.48 eV too high (18%). Some of the measured barriers count from H₂ dissolved in the oxide, which could move that first error by 0.1 eV (6%) either way. Those are all in Si, SiGe, SiC or SiO₂, and no other material's, passivant's or step's energy was checked. On amorphous Al₂O₃ on ZnO(11-20): The disorder of so small a cell leaves a built-in field of about 0.7 V/nm in the film, in HSE06, which shifts its levels with depth."], "members": [{"member": "at a depth of 0.5 Å (O188, which was bonded to two Al and one Zn)", "note": "The two paths differ in whether Zn58–O222 changes, so some of the functionals' spread may come from that.", "HSE06": 0.42, "HISS": 0.46, "r²SCAN": 0.42}, {"member": "at a depth of 1.7 Å (O184, which was bonded to three Al)", "HSE06": 0.21, "HISS": 0.26, "r²SCAN": 0.2}, {"member": "at a depth of 2.1 Å (O222, which was bonded to three Al)", "note": "In HSE06 and r²SCAN the step between the relaxed ends differs from its name, as O188–H254 also breaks.", "HSE06": 1.58, "HISS": 1.56, "r²SCAN": 1.55}, {"member": "at a depth of 3.1 Å (O207, which was bonded to four Al)", "note": "The two paths differ in whether Al176–O224 changes, so some of the functionals' spread may come from that.", "HSE06": 1.15, "HISS": 1.48, "r²SCAN": 1.11}, {"member": "at a depth of 5.3 Å (O215, which was bonded to three Al)", "note": "In r²SCAN an atom over 5 Å away moves by over 0.4 Å between the ends, so the energies may include a change in the stack itself. The two paths differ in whether Al144–O200 and Al162–O183 change, so some of the functionals' spread may come from that.", "HSE06": 1.14, "HISS": 1.1, "r²SCAN": 1.11}], "agreement": {"margin": 0.05, "all methods": {"on_each_member's_sign": {"agree": 5, "disagree": 0}, "on_each_pair's_order": {"agree": 9, "disagree": 0, "too_close_to_tell": 1}}, "HISS against HSE06": {"on_each_member's_sign": {"agree": 5, "disagree": 0}, "on_each_pair's_order": {"agree": 9, "disagree": 0, "too_close_to_tell": 1}, "mean_difference": 0.072, "mean_absolute_difference_as_percent_of_the_mean_size": 10.7, "mean_absolute_difference_in_changes_between_members_as_percent_of_their_mean_size": 23.3}, "r²SCAN against HSE06": {"on_each_member's_sign": {"agree": 5, "disagree": 0}, "on_each_pair's_order": {"agree": 9, "disagree": 0, "too_close_to_tell": 1}, "mean_difference": -0.022, "mean_absolute_difference_as_percent_of_the_mean_size": 2.4, "mean_absolute_difference_in_changes_between_members_as_percent_of_their_mean_size": 2.9}}}, {"quantity": "the reverse barrier, in eV", "methods_and_checks": ["Plane-wave PAW DFT, with waves that fade out about a cutoff of 510 eV and end at 561, the one k-point (¼, ¼, ¼) and 0.01 eV of Gaussian smearing. A learned potential proposed each route, and r²SCAN and HSE06 each relaxed its ends and its elastic band, unless a member's note says otherwise. The other hybrids are single points on HSE06's path, and the other functionals on r²SCAN's. Each member has its own lowest route, so the partner atoms can differ, as well as what the series changes. A route has a start and an end. Each is this route's own local minimum, with the reactants or the products side by side, and their lowest form can lie well under it. Against 10 measured activation energies of H₂'s reaction with dangling bonds and of the H's loss, with zero-point terms, HSE06 was 0.35 eV off on average (16% of their size). That missed our marks, but beat predicting no change between like cases. The others' mean misses were: HISS 0.36 eV (17%), r²SCAN 0.39 eV (18%). At the Si and Ge of a channel, its barriers counted from H₂ in the gas were on average 0.33 eV too low (21%), and its energies to free an H atom 0.48 eV too high (18%). Some of the measured barriers count from H₂ dissolved in the oxide, which could move that first error by 0.1 eV (6%) either way. Those are all in Si, SiGe, SiC or SiO₂, and no other material's, passivant's or step's energy was checked. On amorphous Al₂O₃ on ZnO(11-20): The disorder of so small a cell leaves a built-in field of about 0.7 V/nm in the film, in HSE06, which shifts its levels with depth."], "members": [{"member": "at a depth of 0.5 Å (O188, which was bonded to two Al and one Zn)", "note": "The two paths differ in whether Zn58–O222 changes, so some of the functionals' spread may come from that.", "HSE06": 0.09, "HISS": 0.15, "r²SCAN": 0.06}, {"member": "at a depth of 1.7 Å (O184, which was bonded to three Al)", "HSE06": 0.09, "HISS": 0.12, "r²SCAN": 0.09}, {"member": "at a depth of 2.1 Å (O222, which was bonded to three Al)", "note": "In HSE06 and r²SCAN the step between the relaxed ends differs from its name, as O188–H254 also breaks.", "HSE06": 1.7, "HISS": 1.79, "r²SCAN": 1.62}, {"member": "at a depth of 3.1 Å (O207, which was bonded to four Al)", "note": "The two paths differ in whether Al176–O224 changes, so some of the functionals' spread may come from that.", "HSE06": 0.76, "HISS": 0.86, "r²SCAN": 0.74}, {"member": "at a depth of 5.3 Å (O215, which was bonded to three Al)", "note": "In r²SCAN an atom over 5 Å away moves by over 0.4 Å between the ends, so the energies may include a change in the stack itself. The two paths differ in whether Al144–O200 and Al162–O183 change, so some of the functionals' spread may come from that.", "HSE06": 1.04, "HISS": 1.12, "r²SCAN": 1.01}], "agreement": {"margin": 0.05, "all methods": {"on_each_member's_sign": {"agree": 5, "disagree": 0}, "on_each_pair's_order": {"agree": 9, "disagree": 0, "too_close_to_tell": 1}}, "HISS against HSE06": {"on_each_member's_sign": {"agree": 5, "disagree": 0}, "on_each_pair's_order": {"agree": 9, "disagree": 0, "too_close_to_tell": 1}, "mean_difference": 0.072, "mean_absolute_difference_as_percent_of_the_mean_size": 9.8, "mean_absolute_difference_in_changes_between_members_as_percent_of_their_mean_size": 4.1}, "r²SCAN against HSE06": {"on_each_member's_sign": {"agree": 5, "disagree": 0}, "on_each_pair's_order": {"agree": 9, "disagree": 0, "too_close_to_tell": 1}, "mean_difference": -0.032, "mean_absolute_difference_as_percent_of_the_mean_size": 4.3, "mean_absolute_difference_in_changes_between_members_as_percent_of_their_mean_size": 4.1}}}, {"quantity": "the reaction energy, in eV", "methods_and_checks": ["Plane-wave PAW DFT, with waves that fade out about a cutoff of 510 eV and end at 561, the one k-point (¼, ¼, ¼) and 0.01 eV of Gaussian smearing. A learned potential proposed each route, and r²SCAN and HSE06 each relaxed its ends and its elastic band, unless a member's note says otherwise. The other hybrids are single points on HSE06's path, and the other functionals on r²SCAN's. Each member has its own lowest route, so the partner atoms can differ, as well as what the series changes. A route has a start and an end. Each is this route's own local minimum, with the reactants or the products side by side, and their lowest form can lie well under it. Against 10 measured activation energies of H₂'s reaction with dangling bonds and of the H's loss, with zero-point terms, HSE06 was 0.35 eV off on average (16% of their size). That missed our marks, but beat predicting no change between like cases. The others' mean misses were: HISS 0.36 eV (17%), r²SCAN 0.39 eV (18%). At the Si and Ge of a channel, its barriers counted from H₂ in the gas were on average 0.33 eV too low (21%), and its energies to free an H atom 0.48 eV too high (18%). Some of the measured barriers count from H₂ dissolved in the oxide, which could move that first error by 0.1 eV (6%) either way. Those are all in Si, SiGe, SiC or SiO₂, and no other material's, passivant's or step's energy was checked. On amorphous Al₂O₃ on ZnO(11-20): The disorder of so small a cell leaves a built-in field of about 0.7 V/nm in the film, in HSE06, which shifts its levels with depth."], "members": [{"member": "at a depth of 0.5 Å (O188, which was bonded to two Al and one Zn)", "note": "The two paths differ in whether Zn58–O222 changes, so some of the functionals' spread may come from that.", "HSE06": 0.33, "HISS": 0.32, "r²SCAN": 0.36}, {"member": "at a depth of 1.7 Å (O184, which was bonded to three Al)", "HSE06": 0.11, "HISS": 0.14, "r²SCAN": 0.1}, {"member": "at a depth of 2.1 Å (O222, which was bonded to three Al)", "note": "In HSE06 and r²SCAN the step between the relaxed ends differs from its name, as O188–H254 also breaks.", "HSE06": -0.13, "HISS": -0.23, "r²SCAN": -0.07}, {"member": "at a depth of 3.1 Å (O207, which was bonded to four Al)", "note": "The two paths differ in whether Al176–O224 changes, so some of the functionals' spread may come from that.", "HSE06": 0.38, "HISS": 0.61, "r²SCAN": 0.37}, {"member": "at a depth of 5.3 Å (O215, which was bonded to three Al)", "note": "In r²SCAN an atom over 5 Å away moves by over 0.4 Å between the ends, so the energies may include a change in the stack itself. The two paths differ in whether Al144–O200 and Al162–O183 change, so some of the functionals' spread may come from that.", "HSE06": 0.09, "HISS": -0.02, "r²SCAN": 0.1}], "agreement": {"margin": 0.05, "all methods": {"on_each_member's_sign": {"agree": 4, "disagree": 0, "too_close_to_tell": 1}, "on_each_pair's_order": {"agree": 8, "disagree": 0, "too_close_to_tell": 2}}, "HISS against HSE06": {"on_each_member's_sign": {"agree": 4, "disagree": 0, "too_close_to_tell": 1}, "on_each_pair's_order": {"agree": 8, "disagree": 0, "too_close_to_tell": 2}, "mean_difference": 0.008, "mean_absolute_difference_as_percent_of_the_mean_size": 46.2, "mean_absolute_difference_in_changes_between_members_as_percent_of_their_mean_size": 64.3}, "r²SCAN against HSE06": {"on_each_member's_sign": {"agree": 5, "disagree": 0}, "on_each_pair's_order": {"agree": 8, "disagree": 0, "too_close_to_tell": 2}, "mean_difference": 0.016, "mean_absolute_difference_as_percent_of_the_mean_size": 11.5, "mean_absolute_difference_in_changes_between_members_as_percent_of_their_mean_size": 14.3}}}]}